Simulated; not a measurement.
{"formula": "Rb(H2SeO3)(HSeO3)", "space_group": "P2_12_12_1", "property": "relaxed structure and ground state", "method": {"name": "revPBE", "program": "dft", "in_general": "The crystal is relaxed with density functional theory in a plane-wave PAW code, using revPBE, a GGA functional, with spin. DFT starts from a learned potential's guess (PET-MAD or PET-OMat) where that lies near the starting structure, and from the starting structure too where the guess goes far. A few collinear magnetic orders are tried wherever a moment survives, and the relaxation keeps the starting symmetry unless such an order lowers it. All this is at 0 K, for perfectly ordered crystals, without zero-point energy, spin–orbit coupling, a Hubbard U or long-range dispersion forces."}, "structure": {"cell": {"a": 6.342, "b": 6.847, "c": 19.246}, "sites": [["Rb", "4a", 0.0126, 0.0236, 0.3478], ["H", "4a", 0.0072, 0.2193, 0.7206], ["H", "4a", 0.1828, 0.0386, 0.132], ["H", "4a", 0.2204, 0.6904, 0.509], ["Se", "4a", 0.0365, 0.9341, 0.9946], ["Se", "4a", 0.0471, 0.4396, 0.8498], ["O", "4a", -0.0193, 0.4409, 0.417], ["O", "4a", 0.0761, 0.6907, 0.8228], ["O", "4a", 0.1582, 0.307, 0.7872], ["O", "4a", 0.2034, 0.5607, 0.5335], ["O", "4a", 0.2251, 0.9023, 0.6714], ["O", "4a", 0.2325, 0.0884, 0.9719]], "relaxed_in": "revPBE", "starting_structure": "a measured one from the Crystallography Open Database", "before_relaxation": {"space_group": "P2_12_12_1", "cell": {"a": 5.899, "b": 6.243, "c": 17.909}, "sites": [["Rb", "4a", 0.0121, 0.0163, 0.3322], ["H", "4a", 0.0215, 0.252, 0.7205], ["H", "4a", 0.1486, 0.0346, 0.1354], ["H", "4a", 0.232, 0.7093, 0.5114], ["Se", "4a", 0.0191, 0.9187, 0.9914], ["Se", "4a", 0.0337, 0.4536, 0.855], ["O", "4a", 0.027, 0.4393, 0.4147], ["O", "4a", 0.0588, 0.7203, 0.8285], ["O", "4a", 0.1729, 0.3248, 0.7889], ["O", "4a", 0.2067, 0.5674, 0.5417], ["O", "4a", 0.2417, 0.9059, 0.6752], ["O", "4a", 0.2425, 0.0708, 0.9733]]}}, "values": {"volume_Å3_per_atom": 17.41, "density_g_per_cm3": 2.72, "formation_energy_eV_per_atom": -0.943, "band_gap_eV": 4.08, "least_direct_gap_eV": 4.23, "magnetic_order": "none"}, "measured": ["Measured at an unlisted temperature: a = 5.899 Å, b = 6.243 Å and c = 17.909 Å (Kristallografiya 22, 69, 1977; COD 1530500). The relaxed volume is 26.7% larger. In the measured cell, the relaxed fractional coordinates put every atom within 0.29 Å of its measured place. One Rb atom's nearest neighbours in the measured crystal include O at 2.93 Å, and in the relaxed one those two lie 3.29 Å apart."], "notes_on_the_results": {"notes": ["Relaxed Rb(H₂SeO₃)(HSeO₃): space group P2_12_12_1, 48 atoms in the primitive cell, 17.41 Å³ per atom, 2.72 g/cm³", "Neighbours: Rb has 7 O at 2.98 to 3.63 Å [1 more O at 3.81 Å]. H1, H2 and H3 have 1 O at 1.01 to 1.04 Å, and face 1 O at 1.55 to 1.71 Å (O–H···O 170 to 175°). Se1 and Se2 have 3 O at 1.67 to 1.83 Å [SeO₃ trigonal pyramid]. O1 has 1 H at 1.55 Å on another atom, 1 Se at 1.71 Å and 1 Rb at 3.16 Å. O2 and O4 have 1 H at 1.01 Å, 1 Se at 1.81 to 1.83 Å and 1 Rb at 3.07 to 3.30 Å. O3 has 1 Se at 1.67 Å and 2 Rb at 3.29 and 3.63 Å. O5 has 1 H at 1.04 Å, 1 Se at 1.79 Å and 1 Rb at 3.46 Å. O6 has 1 Se at 1.69 Å and 1 Rb at 2.98 Å. The shortest Rb–Se distance is 4.03 Å.", "Formation energy: −0.943 eV per atom, from bcc Rb (space group Im-3m), H₂ molecules, trigonal Se (space group P3_121) and O₂ molecules.", "Magnetism: no moments survive from a start with parallel spins.", "Band gap (revPBE): 4.08 eV, indirect, from the zone-boundary point k = (0, 0.5, 0.5) to the zone-boundary point k = (0.5, 0, 0). The least direct gap is 4.23 eV, at a point near k = (0.22, 0, 0). Here k is in the reciprocal axes of the conventional cell."]}, "run_times": {"this_calculation": ["The learned potential PET-MAD, first guess at the structure, which DFT may not use (48 atoms): 28 s on 4 vCPUs (AMD EPYC).", "revPBE single point (48 atoms, 18 k-points, spin-polarised): 48 s on 4 vCPUs (AMD EPYC).", "revPBE relaxation, 3 runs (48 atoms): from 36 s (50 k-points, 2 steps) to 69 s (12 k-points, 9 steps) on 16 vCPUs, summing to 2.5 min.", "revPBE single point with band energies, 3 runs (48 atoms, 12 k-points): from 22 s (bands at 10 k-points) to 42 s (bands at 34 k-points) on 16 vCPUs, summing to 1.8 min.", "Together these used 73 vCPU-minutes."]}}